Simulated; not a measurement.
{"step": "cyclo[C(CH3)(SiCl)CHCHCHCH]* → cyclo[C(CH3)(Si)CHCHCHCH]* + Cl*", "face": "PtSi(011)", "about": "Part of a network of reactions for the thermal atomic layer deposition of PtSi on itself. The slab was cut from the crystal at rev-vdW-DF2's lattice (a = 5.657, b = 3.626, c = 5.967 Å), and is 8.2 Å thick, with its lowest 50% of atoms held and Si outermost. In rev-vdW-DF2 it had the lowest surface energy of 37 endings of 9 low-index faces that aren't polar, each in its smallest cell, at chemical potentials midway between those of the film's equilibria with its two neighbouring solids. In rev-vdW-DF2's tests of this slab with Cl, CO and an adatom, a finer k-mesh than the energies' moved an energy of adsorption by up to 0.02 eV (1.4%), and more held layers by 0.11 eV (9.7%), where the percentages are of those energies' mean size.", "method": "Plane-wave PAW DFT in our DFT code. rev-vdW-DF2 made the structures and vibrations, from starts that learned potentials proposed, and r²SCAN+rVV10, optB88-vdW and RPBE are single points on those structures. optB88-vdW is close kin to rev-vdW-DF2, so their agreement shows little, and RPBE has no dispersion, so it binds large fragments too weakly. A star marks what is adsorbed. Each fragment is alone in its cell on a clean face, where a film that grows is crowded and rough. Energies are electronic, with no zero-point energy unless they say so. The slab is Pt48Si48, with its lowest 48 atoms held, in a cell of 1.58 nm² by 25 Å, with a dipole correction. Its k-mesh is 2×2 shifted for structures and 2×2 shifted for energies, which are extrapolated from a Gaussian smearing of 0.2 eV. Each energy had a search for lower electronic states. rev-vdW-DF2's also tested for a magnet, and the other methods have spin only where it found one. Wavenumbers are with the slab held still, so by the reduced mass the stretch of a bond to one of its atoms is too low, by up to about half where that atom is much the lighter. Reactants and products are each at their lowest found, and apart, from runs that aren't among those timed here. Atoms count as bonded within 1.22 times the sum of their covalent radii plus 0.1 Å, and hollows of different stacking aren't told apart.", "search": "The learned potential PET-MAD began 18 scans and 40 guesses with the bonds half made, and refined the lowest, which it also tried at 24 other places. Another learned potential climbed from 32 copies of the lowest tops. DFT tried 3 of the lowest paths, and a lower one may exist. Moves between sites and conformers are taken to be faster than the step. One calculator jumped between all these structures, which is the likely cause of any warning on its trajectory's energy.", "known_errors": ["Against 15 barriers of small molecules on Ru, Rh, Ir and NiAl, derived from measurements (three are those of functionals that match molecular beams, one of them RPBE), the mean absolute error was 0.41 eV (46% of the mean size) in rev-vdW-DF2, 0.50 (55%) in r²SCAN+rVV10, 0.35 (39%) in optB88-vdW and 0.16 (18%) in RPBE. On average rev-vdW-DF2 put the 7 from the gas 0.56 eV (77%) too low, the 5 splittings on the surface 0.29 eV (31%) too low and the 3 recombinations 0.28 eV (22%) too high. In rev-vdW-DF2, 29 differences between them of over 0.2 eV (0.87 on average) were 58% off, and 86% had the right sign. So rev-vdW-DF2 missed our pass mark (0.2 eV and 25%, with differences under 50% off and 85% right in sign). RPBE met it. Trends between faces are barely tested. No measured case had a halogen, a precursor or a large ligand, or was on Mo or a silicide.", "A random 162 steps were searched again on PET-MAD alone, about three times as hard and from another seed. In rev-vdW-DF2 its top was over 0.1 eV lower (about 14% of a typical barrier) in 24, and that much higher in 11. Only 10 of the lower ones were converged saddles that lead to the products, and those were at most 0.5 eV lower.", "As a test of the program alone, VASP made r²SCAN+rVV10 single points on the same structures for 1099 steps of smaller fragments without spin. Its barriers differed from our DFT code's by a mean 0.004 eV (0.6% of their mean size), and by at most 0.03."], "outcome": "The top is a saddle that was converged on DFT's forces, with a negative curvature along its mode. DFT relaxations from its two sides gave the structures before and after it. Those could stop at 0.05 eV/Å, so either may be a shelf and no true minimum.", "top_above_the_reactants_eV": {"rev-vdW-DF2": 0.27, "r²SCAN+rVV10": 0.31, "optB88-vdW": 0.36, "RPBE": 0.35, "range": "0.09 eV, 28% of their mean size (0.09 eV without RPBE)"}, "reaction_energy_eV": {"rev-vdW-DF2": -0.31, "r²SCAN+rVV10": -0.35, "optB88-vdW": -0.2, "RPBE": -0.48, "range": "0.28 eV, 84% of their mean size (0.15 eV without RPBE)", "signs": "agree"}, "rates": {"about": "By transition-state theory, at kT/h over the highest in free energy of the top and the two sides, with no tunnelling, diffusion or count of equivalent paths. Where two fragments meet, a constant is per site, and is to be multiplied by both coverages. The adsorbate's atoms vibrate harmonically on a rigid slab, with imaginary modes and those under 50 cm⁻¹ raised to that, which understates the entropy of what is loosely bound.", "°C": [200, 300, 400], "forward": {"rev-vdW-DF2_zero_point_change_to_the_top_eV": -0.03, "rev-vdW-DF2_prefactor_over_the_top_at_300_°C_per_s": "3.1e+12", "log10_rate_constant_per_s": {"rev-vdW-DF2": [9.9, 10.3, 10.7], "r²SCAN+rVV10": [9.4, 10.0, 10.4], "optB88-vdW": [8.9, 9.6, 10.0], "RPBE": [9.0, 9.7, 10.1], "range": [1.0, 0.7, 0.7], "range_without_RPBE": [1.0, 0.7, 0.7]}}, "backward": {"rev-vdW-DF2_zero_point_change_to_the_top_eV": 0.0, "rev-vdW-DF2_prefactor_over_the_top_at_300_°C_per_s": "1.9e+12", "log10_rate_constant_per_s": {"rev-vdW-DF2": [6.1, 7.2, 7.9], "r²SCAN+rVV10": [5.2, 6.5, 7.3], "optB88-vdW": [6.4, 7.4, 8.1], "RPBE": [3.5, 5.1, 6.2], "range": [2.9, 2.3, 1.9], "range_without_RPBE": [1.2, 0.9, 0.8]}}}, "in_rev-vdW-DF2": {"apart": {"cyclo[C(CH3)(SiCl)CHCHCHCH]*": "Si to 1 Pt and 1 Si; C to 1 Si (×2)", "cyclo[C(CH3)(Si)CHCHCHCH]*": "Si to 3 Pt and 2 Si; C to 1 Si (×2)", "Cl*": "Cl to 1 Si"}, "along_the_path": {"before": {"eV_against_the_top_on_the_structures_mesh": -0.13, "parting_Si6–Cl7_Å": 2.15, "bonded": "Si to 2 Pt; C to 1 Si (×2)"}, "top": {"eV_against_the_top_on_the_structures_mesh": 0.0, "parting_Si6–Cl7_Å": 2.68, "bonded": "Si to 2 Pt; Cl to 1 Si; C to 1 Si (×2)"}, "after": {"eV_against_the_top_on_the_structures_mesh": -0.39, "parting_Si6–Cl7_Å": 3.56, "bonded": "Si to 3 Pt and 1 Si; Cl to 1 Si; C to 1 Si (×2)"}}, "at_the_top": {"bonds_to_the_slab_Å": {"Si6–Pt(s)": [2.36, 2.37], "Cl7–Si(s)": [2.24], "C8–Si(s)": [1.97], "C14–Si(s)": [1.98]}, "own_bonds_Å": {"C1–C5": 1.53, "C5–Si6": 1.93, "Si6–Cl7": 2.68, "C5–C8": 1.57, "C8–C10": 1.5, "C10–C12": 1.35, "C5–C14": 1.58, "C12–C14": 1.5}, "bader_charge_e": -0.78, "bader_charges_e": {"C1": 0.03, "C5": -0.58, "Si6": 1.5, "Cl7": -0.68, "C8": -0.59, "C10": -0.05, "C12": -0.04, "C14": -0.56}, "work_function_eV": {"clean": 5.07, "with_it": 4.45}, "d_band_centre_of_the_bonded_atoms_when_clean_eV": -3.4, "largest_move_of_a_slab_atom_Å": 0.26, "wavenumbers_cm-1": "59i 99 107 127 134 167 212 233 250 270 299 313 335 378 469 607 644 722 738 754 795 874 902 949 958 1006 1028 1047 1083 1092 1098 1183 1217 1297 1355 1431 1442 1554 2934 2954 2972 2998 3009 3090 3111", "structure_Å": "C1 0.00 0.00 3.54; H2 0.20 1.06 3.76; H3 -1.07 -0.19 3.72; H4 0.58 -0.61 4.24; C5 0.38 -0.35 2.10; Si6 -0.76 0.48 0.78; Cl7 -1.26 2.84 1.94; C8 0.20 -1.89 1.83; H9 -0.66 -2.30 2.38; C10 1.54 -2.44 2.24; H11 1.71 -3.51 2.39; C12 2.48 -1.48 2.28; H13 3.54 -1.65 2.49; C14 1.93 -0.14 1.88; H15 2.31 0.71 2.47; Pt(s) 0.31 -0.11 -1.24; Pt(s) -2.55 0.86 -0.73; Si(s) -2.22 3.19 -0.06; Si(s) 0.10 -2.38 -0.08; Si(s) 2.46 0.14 -0.01"}}, "doubts": ["Some of these results are doubtful; see the notes after them."], "notes_on_the_results": {"doubts": ["cyclo[C(CH3)(SiCl)CHCHCHCH]* moves an atom of the slab by 0.77 Å, so it doesn't simply lie on the face as that was cut."]}, "run_times": ["a search for a fragment's poses with the learned potential PET-MAD (111 atoms): 871 s on 16 vCPUs (AMD EPYC).", "a search for a step's saddles with the learned potential PET-MAD (111 atoms): 1,334 s on 16 vCPUs (Intel Xeon).", "rev-vdW-DF2 search for a saddle and its ends in our DFT code, with the learned potential PET-MAD choosing the steps, 2 runs (111 atoms): 572 to 908 s each on 16 vCPUs (AMD EPYC).", "rev-vdW-DF2 relaxation of a slab in our DFT code (96 atoms): 43 s on 16 vCPUs (AMD EPYC).", "rev-vdW-DF2 single point on a slab in our DFT code, with a search for lower electronic states, 3 runs (96 to 111 atoms): 25 to 1,116 s each on 16 vCPUs (AMD EPYC).", "r²SCAN+rVV10 single point on a slab in our DFT code, with a search for lower electronic states, 2 runs (96 to 111 atoms): 137 to 236 s each on 16 vCPUs (AMD EPYC).", "optB88-vdW single point on a slab in our DFT code, with a search for lower electronic states, 2 runs (96 to 111 atoms): 42 to 55 s each on 16 vCPUs (AMD EPYC).", "RPBE single point on a slab in our DFT code, with a search for lower electronic states, 2 runs (96 to 111 atoms): 25 to 37 s each on 16 vCPUs (AMD EPYC).", "searches for saddles and their ends with a learned potential, and not DFT (111 atoms): 37 s on one shared H100.", "rev-vdW-DF2 force constants of an adsorbate by finite differences in our DFT code, 3 runs (111 atoms): 613 to 2,006 s each on 16 vCPUs (AMD EPYC, Intel Xeon)."]}